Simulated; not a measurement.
{"formula": "Y2Pd2O7", "space_group": "Fd-3m", "property": "Bader charges", "method": {"name": "r²SCAN, with Bader's analysis of the density", "program": "our DFT code", "known_error": "In our tests on over 100 crystals, our DFT code's and VASP's mean charges of an element differed by 0.01 e in the median, and by about 0.3 e at most, in perchlorates, where our DFT code's match a calculation with all the electrons."}, "notes": ["Sites are numbered by element in the order of the structure's list, and are given only where an element's atoms differ by 0.05 e or more.", "A Bader charge is not an oxidation state: in a salt it's usually smaller, and in an alloy it also counts how the atoms share the space.", "Our own script averages the atoms' charges, and gives any maximum of the density on a bond between two like atoms of a non-metal or metalloid to those atoms.", "The remaining notes are on the crystal's structure and ground state.", "In our tests on compounds of Rh, Ir, Pd, Pt or Au with oxygen or a halogen, the gap in r²SCAN was typically 30 to 50% narrower than HSE06's, which may itself be too wide."], "values": {"mean_charges_e": {"Y": 2.27, "Pd": 1.53, "O": -1.08}, "charges_of_unlike_sites_e": {"O1": -1.44, "O2": -1.02}, "mean_basin_volumes_Å3": {"Y": 11.9, "Pd": 11.4, "O": 12.0}}, "structure": {"origin_choice": 2, "cell": {"a": 10.141}, "sites": [["Y", "16c", 0, 0, 0], ["Pd", "16d", 0.5, 0.5, 0.5], ["O", "8a", 0.125, 0.125, 0.125], ["O", "48f", 0.4118, 0.125, 0.125]], "relaxed_in": "r²SCAN", "starting_structure": "a calculated one from the Alexandria database"}, "ground_state": {"method": "r²SCAN", "program": "our DFT code", "energy_above_hull_meV_per_atom": 0, "magnetic_order": "none"}, "run_times": {"this_property": ["Our DFT code, r²SCAN single point with Bader charges (22 atoms, 6×6×6 k-mesh): 20 s on 4 vCPUs (AMD EPYC)."]}}